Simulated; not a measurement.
{"series": "Co on Cd's site in different crystals", "what_changes": "the host, in order of its band gap", "about": "These values are gathered from the members' own records, and the series may have further members that aren't given here. A pair of members is compared in the methods that have both. The methods disagree on it if two put it in opposite orders, each by more than any stated margin, and it's otherwise too close to tell if one is within that margin. Signs are counted likewise. A percentage is null where the mean size is within the margin. Agreement between methods doesn't show that they're right.", "quantities": [{"quantity": "the donor level, at which it stops being positive, in eV below the conduction-band bottom", "methods_and_checks": ["Each member is one guest atom in a supercell at one k-point, corrected for the cell's size, and usually by a larger cell in r²SCAN, which in narrow gaps has four. With VASP its structures were searched for in PBEsol and relaxed in r²SCAN, with rVV10 where that is named. The hybrids HSE06 and DD-RSH-CAM, in our DFT code, start mainly from those and from each other's, and r²SCAN's levels are set against HSE06's band edges, so the three aren't independent. Spin–orbit coupling is left out. Where an element has several sites, members may be on different ones. A value that isn't settled is left out, and the members' own records have further doubts. On 104 measured levels r²SCAN was 14% of the gap off on average, which passed our mark. It missed on 3d metals on a site and in Ge. On 105 measured levels HSE06 was 13% of the gap off on average, which passed our mark. It missed on 3d metals on a site, on interstitials and in Ge. On 98 measured levels DD-RSH-CAM was 16% of the gap off on average, which passed our mark. It missed on 3d metals on a site, on interstitials, in Ge, on single acceptors, on interstitial hydrogen and on 3d metals. The tests of the method as it's run here weren't blind: the calculation, and our rules for which values count, were refined after results on those cases had been seen, though nothing was fitted to them. In earlier blind tests against measurement, all three passed our mark on hydrogen and missed it on single donors, and r²SCAN passed it on 3d metals and missed it on single acceptors. A level in the gap is never negative, so the tally of signs says nothing here."], "members": [{"member": "CdSe (P6_3mc)", "note": "None was found in HSE06 and DD-RSH-CAM.", "r²SCAN+rVV10": 1.56}, {"member": "CdTe (F-43m)", "note": "None was found in each method."}, {"member": "CdS (F-43m)", "note": "None was found in HSE06 and DD-RSH-CAM.", "r²SCAN": 1.86}, {"member": "CdS (P6_3mc)", "note": "None was found in HSE06 and DD-RSH-CAM.", "r²SCAN+rVV10": 2.01}, {"member": "Mg3CdTe4 (P-43m)", "note": "None was found in HSE06 and DD-RSH-CAM.", "r²SCAN+rVV10": 2.73}]}, {"quantity": "the acceptor level, at which it turns negative, in eV above the valence-band top", "methods_and_checks": ["Each member is one guest atom in a supercell at one k-point, corrected for the cell's size, and usually by a larger cell in r²SCAN, which in narrow gaps has four. With VASP its structures were searched for in PBEsol and relaxed in r²SCAN, with rVV10 where that is named. The hybrids HSE06 and DD-RSH-CAM, in our DFT code, start mainly from those and from each other's, and r²SCAN's levels are set against HSE06's band edges, so the three aren't independent. Spin–orbit coupling is left out. Where an element has several sites, members may be on different ones. A value that isn't settled is left out, and the members' own records have further doubts. On 104 measured levels r²SCAN was 14% of the gap off on average, which passed our mark. It missed on 3d metals on a site and in Ge. On 105 measured levels HSE06 was 13% of the gap off on average, which passed our mark. It missed on 3d metals on a site, on interstitials and in Ge. On 98 measured levels DD-RSH-CAM was 16% of the gap off on average, which passed our mark. It missed on 3d metals on a site, on interstitials, in Ge, on single acceptors, on interstitial hydrogen and on 3d metals. The tests of the method as it's run here weren't blind: the calculation, and our rules for which values count, were refined after results on those cases had been seen, though nothing was fitted to them. In earlier blind tests against measurement, all three passed our mark on hydrogen and missed it on single donors, and r²SCAN passed it on 3d metals and missed it on single acceptors. A level in the gap is never negative, so the tally of signs says nothing here."], "members": [{"member": "CdSe (P6_3mc)", "note": "None was found in each method."}, {"member": "CdTe (F-43m)", "note": "None was found in HSE06 and DD-RSH-CAM.", "r²SCAN+rVV10": 1.46}, {"member": "CdS (F-43m)", "note": "None was found in HSE06 and DD-RSH-CAM. None is counted, though there may be one, in r²SCAN."}, {"member": "CdS (P6_3mc)", "note": "None was found in each method."}, {"member": "Mg3CdTe4 (P-43m)", "note": "None was found in DD-RSH-CAM.", "r²SCAN+rVV10": 2.18, "HSE06": 2.29}]}, {"quantity": "formation energy from the elements at 0 K, with the Fermi level in mid-gap, in eV", "methods_and_checks": ["The guest comes from its element at 0 K, and any atom that it replaces returns to its own, so no compound limits their chemical potentials. The Fermi level is in the middle of HSE06's gap, and each method has its own lowest charge there. The elements have r²SCAN's structures and magnetic orders in each method, but for weak moments and moves worth under 0.05 eV, and any change that r²SCAN found in a larger supercell is added in each. Unless it's noted otherwise, the r²SCAN and rev-vdW-DF2 values are VASP's, shifted by our DFT code's difference from it on single points in r²SCAN. The HSE06 value comes from the same code and supercells as its levels, with no dispersion forces. The rev-vdW-DF2 value comes from single points in VASP on r²SCAN's structures and spins, at each charge within 0.5 eV of the lowest in r²SCAN. HSE06's and rev-vdW-DF2's formation energies haven't been checked against measurements."], "members": [{"member": "CdSe (P6_3mc)", "note": "HSE06's value rests on elemental Co, and a hybrid is poorly suited to a magnetic metal.", "r²SCAN+rVV10": 1.06, "HSE06": -0.03, "rev-vdW-DF2": 1.44}, {"member": "CdTe (F-43m)", "note": "HSE06's value rests on elemental Co, and a hybrid is poorly suited to a magnetic metal.", "r²SCAN+rVV10": 1.23, "HSE06": 0.22, "rev-vdW-DF2": 1.55}, {"member": "CdS (F-43m)", "note": "HSE06's value rests on elemental Co, and a hybrid is poorly suited to a magnetic metal.", "r²SCAN": 0.81, "HSE06": -0.22, "rev-vdW-DF2": 1.31}, {"member": "CdS (P6_3mc)", "note": "HSE06's value rests on elemental Co, and a hybrid is poorly suited to a magnetic metal.", "r²SCAN+rVV10": 0.81, "HSE06": -0.28, "rev-vdW-DF2": 1.24}, {"member": "Mg3CdTe4 (P-43m)", "note": "HSE06's value rests on elemental Co, and a hybrid is poorly suited to a magnetic metal.", "r²SCAN+rVV10": 1.35, "HSE06": 0.3, "rev-vdW-DF2": 1.75}], "agreement": {"margin": 0.1, "all methods": {"on_each_member's_sign": {"agree": 2, "disagree": 2, "too_close_to_tell": 1}, "on_each_pair's_order": {"agree": 8, "disagree": 0, "too_close_to_tell": 2}}, "rev-vdW-DF2 against HSE06": {"on_each_member's_sign": {"agree": 2, "disagree": 2, "too_close_to_tell": 1}, "on_each_pair's_order": {"agree": 8, "disagree": 0, "too_close_to_tell": 2}, "mean_difference": 1.46, "mean_absolute_difference_as_percent_of_the_mean_size": 695.2, "mean_absolute_difference_in_changes_between_members_as_percent_of_their_mean_size": 29.4}, "r²SCAN+rVV10 against HSE06": {"on_each_member's_sign": {"agree": 2, "disagree": 1, "too_close_to_tell": 1}, "on_each_pair's_order": {"agree": 5, "disagree": 0, "too_close_to_tell": 1}, "mean_difference": 1.06, "mean_absolute_difference_as_percent_of_the_mean_size": 510.8, "mean_absolute_difference_in_changes_between_members_as_percent_of_their_mean_size": 14.1}}}]}